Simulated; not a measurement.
{"formula": "BaNi2F8", "space_group": "C2", "property": "orbital make-up of the electronic states", "method": {"name": "r²SCAN+U (U = 2.4 eV on Ni), with Löwdin's projections of the states", "program": "our DFT code", "known_error": "In our tests on eleven compounds of Cr to Ni, VASP's U, which acts on other orbitals than our DFT code's, gave the d states 1 to 9 points more of the valence edge, in one made the lowest empty state another band's, and moved the d states' centre up by up to 0.4 eV and the anion's p down by up to 0.6 in the five where those were compared, while another choice of orbitals often changes a share by 10 to 60% of itself."}, "notes": ["Our DFT code projects the states on free atoms' orbitals, made orthogonal by Löwdin's method, and our own script averages over energy, so counts and shares are approximate.", "A shell's centre is the mean energy of the middle 80% of its filled states, over all its element's atoms, and its marks are the means around their 10% and 90% points. Its count includes its share of the bonds, so a formally empty shell has one too.", "What a shell has below the lowest energy that is counted, as in the 2s bands of N, O and F, is left out, so its count can be short.", "Energies are from the valence-band top, and states are counted down to −12 eV, or −17 for Ba 5p. A shell may have gaps between its marks, so its centre is a mean and needn't be a level. Weight in a distant band can pull a mark far out, and the centre too.", "The U lowers the filled states of the shell that it acts on and raises the empty ones, so these figures depend on its size.", "The shares of the highest filled and the lowest empty state are means over any states that are degenerate with them. Those within 0.3 eV can differ, since a flatter band nearby can outweigh that state.", "The rest of the states lies in shells that aren't named, such as most elements' outer s, or in no orbital, as between the atoms. Most metals' empty p shells aren't projected on, so their neighbours' counts and shares take in part of that weight.", "The empty d shell of Ba is projected on for the shares, and not for the counts.", "The d shell of Ba is wide enough to take in part of the neighbours' states, so its weight in the filled states can be too high.", "These states are calculated without spin–orbit coupling, which would split Ba 5p.", "The remaining notes are on the crystal's structure and ground state.", "In our tests on five chlorides and bromides, the gap in r²SCAN with a U was up to 1.5 eV too narrow. We have tested no fluoride, whose gap may be several eV too narrow.", "r²SCAN+U can choose the wrong magnetic order, or give one to a crystal that really has none."], "caution": "The crystal's structure or ground state is in some doubt; see the notes after the results.", "values": {"filled_shells": {"Ba 5p": {"electrons_per_atom": 6.0, "centre_eV": -9.49, "lower_mark_eV": -9.6, "upper_mark_eV": -8.5}, "Ni 3d": {"electrons_per_atom": 7.9, "centre_eV": -3.22, "lower_mark_eV": -5.3, "upper_mark_eV": -0.9}, "F 2p": {"electrons_per_atom": 5.6, "centre_eV": -2.7, "lower_mark_eV": -5.1, "upper_mark_eV": -1.0}}, "shares_within_0.3_eV_of_the_valence_band_top_percent": {"F 2p": 59, "Ni 3d": 38, "the rest": 2}, "shares_within_0.3_eV_of_the_conduction_band_bottom_percent": {"Ni 3d": 51, "F 2p": 46, "Ba 5d": 1, "the rest": 3}, "shares_of_the_highest_filled_state_percent": {"F 2p": 59, "Ni 3d": 38, "the rest": 3}, "shares_of_the_lowest_empty_state_percent": {"Ni 3d": 52, "F 2p": 44, "Ba 5d": 1, "the rest": 3}, "other_spins_edge_below_the_valence_band_top_eV": 0.6, "other_spins_edge_above_the_conduction_band_bottom_eV": 1.45, "top_and_bottom_have_opposite_spins": false}, "structure": {"cell": {"a": 12.466, "b": 4.83, "c": 5.303, "beta": 107.49}, "sites": [["Ba", "2a", 0, 0, 0], ["Ni", "4c", 0.2482, 0.0908, 0.7468], ["F", "4c", 0.1065, 0.2037, 0.663], ["F", "4c", 0.1078, 0.4793, 0.165], ["F", "4c", 0.2044, 0.7905, 0.903], ["F", "4c", 0.206, 0.9011, 0.3949]], "relaxed_in": "r²SCAN+U (U = 2.4 eV on Ni)", "starting_structure": "a calculated one from the Alexandria database"}, "ground_state": {"method": "r²SCAN+U", "program": "our DFT code", "energy_above_hull_meV_per_atom": 38, "magnetic_order": "ferromagnetic", "kind_of_order_is_decided_in_this_method": false}, "notes_on_the_results": {"notes": ["The highest energy at which Ba 5p holds most of the states is −9.38 eV, and the next band begins 2.90 eV above that.", "The remaining notes are on the crystal's structure and ground state.", "The magnetic order is undecided, since the lowest states are too close to rank with confidence.", "The gap depends on the order: in r²SCAN+U and on the same k-points, another state, with opposed spins and no net moment, has a gap that is 0.17 eV wider.", "The electrons with a U may settle in several states, and this is the lowest that a search found in this cell."]}, "run_times": {"this_property": ["Our DFT code, r²SCAN+U single point with density of states, 2 runs (11 atoms, 180 k-points, 1,859-point k-mesh for the density of states, spin-polarised): 1.9 to 2.1 min each on 16 vCPUs (AMD EPYC).", "Of these, the runs added for the analysis of the shells (methods run: r²SCAN+U) used 33 vCPU-minutes.", "Of these, the runs added for the analysis of the band edges (methods run: r²SCAN+U) used 31 vCPU-minutes.", "A calculation may also rest on runs that weren't added for it."]}}